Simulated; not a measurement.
{"formula": "NdNiAl4", "space_group": "Cmcm", "property": "surface energy and work function", "of": {"face": "(0 1 0)", "terminations": ["2 Al, with Al at 1.26 Å beneath it as cut", "Al, with Nd at 0.54 Å beneath it as cut"]}, "method": {"name": "r²SCAN on a slab", "program": "our DFT code", "known_error": "In our r²SCAN tests, work functions were 0.2 eV too low on average and up to 0.7 (37 faces of 16 crystals), and five elements' mean surface energies within 21% of measurement; compounds' are untested."}, "notes": ["The surface stress is rough: in our test on one face of a metal, it went from 0.8 to 1.9 N/m with the mesh and the thickness.", "The cut breaks 22.1 Al–Al (2.92 to 3.04 Å) and 22.1 Nd–Al (3.05 to 3.19 Å) bonds per nm², for the two new faces together.", "The slab's two sides differ, so its energy and stress are their means, and any pair of numbers is in the order of the terminations.", "The slab is bare and stoichiometric. A learned potential (PET-OMat) chose its cut and starting positions, from which r²SCAN relaxed it, with its middle held. A reconstruction may have been missed, and no other thickness was tried.", "The remaining notes are on the crystal's structure and ground state.", "Nd is calculated as trivalent, with its 4f electrons held in the core, so their moment and levels are left out. Its PAW file is pslibrary's, regenerated with an added f projector that was set by agreement with VASP."], "caution": "The crystal's structure or ground state is in some doubt; see the notes after the results.", "values": {"mean_surface_energy_J_per_m2": 1.42, "work_function_eV": [4.15, 4.04], "mean_tensile_surface_stress_averaged_over_directions_N_per_m": 0.3, "outer_atoms_move_out_from_slab_middle_A": [{"Al": -0.26}, {"Al": 0.01}]}, "structure": {"cell": {"a": 4.101, "b": 15.723, "c": 6.607}, "sites": [["Nd", "4c", 0, 0.3859, 0.25], ["Ni", "4c", 0, 0.7255, 0.25], ["Al", "4a", 0, 0, 0], ["Al", "4c", 0, 0.5799, 0.25], ["Al", "8f", 0, 0.192, 0.0539]], "relaxed_in": "r²SCAN", "starting_structure": "a calculated one from the Materials Project", "slab": {"atoms": 24, "thickness_A": 15.7, "surface_cell": {"a": 4.1, "b": 6.61, "gamma": 90.0}}}, "ground_state": {"method": "r²SCAN", "program": "our DFT code", "energy_above_hull_meV_per_atom": 5, "magnetic_order_without_4f_moments": "none"}, "notes_on_the_results": {"notes": ["Another cut of this face gives 1.34 J/m².", "The remaining notes are on the crystal's structure and ground state.", "Learned potentials relaxed some other structures of this formula and put them higher, and DFT didn't calculate them, so one may still be lower."]}, "run_times": {"this_property": ["The learned potential PET-OMat, first guess at the structure, which DFT may not use (12 atoms): 14 s on 4 vCPUs (AMD EPYC).", "The learned potential PET-OMat, screening and relaxations of candidate slabs, 3 runs (at most 112 atoms): from 40 s (1 face) to 2.8 min (14 faces) on 16 vCPUs (Intel Xeon), summing to 4.2 min.", "Our DFT code, r²SCAN relaxation in a fixed cell, 4 runs (cell with vacuum): from 26 s (24 atoms, 54 k-points, 4 steps) to 99 s (60 atoms, 20 k-points, 6 steps) on 16 vCPUs (Intel Xeon), summing to 3.6 min.", "Our DFT code, r²SCAN single point, 8 runs: from 29 s (12 atoms, 1,134 k-points) to 2.1 min (60 atoms, 42 k-points, cell with vacuum) on 16 vCPUs (Intel Xeon), summing to 8.0 min.", "Together these used 4.2 vCPU-hours.", "These runs were for 4 cuts of its faces together."]}}